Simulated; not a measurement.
{"formula": "Ba2AuZn3", "space_group": "Fmmm", "property": "orbital make-up of the electronic states", "method": {"name": "r²SCAN, with Löwdin's projections of the states", "program": "our DFT code", "known_error": "In our tests on 61 crystals, our DFT code and VASP agreed within 0.05 eV on a centre and 1 point on a share nine times in ten, but another choice of orbitals often changes a share by 10 to 60% of itself, and typically moves a centre by 0.1 eV, or by 0.3 for an early metal's d and 0.7 for a metal's p."}, "notes": ["Our DFT code projects the states on free atoms' orbitals, made orthogonal by Löwdin's method, and our own script averages over energy, so counts and shares are approximate.", "A shell's centre is the mean energy of the middle 80% of its filled states, over all its element's atoms, and its marks are the means around their 10% and 90% points. Its count includes its share of the bonds, so a formally empty shell has one too.", "In our tests against measurement (in arXiv:1505.05245 and arXiv:2007.11150), r²SCAN put the d states of Zn and Cd 1.6 to 3.2 eV too high.", "Energies are from the Fermi level, and states are counted down to −12 eV, or −17 for Ba 5p and Zn 3d. A shell may have gaps between its marks, so its centre is a mean and needn't be a level. Weight in a distant band can pull a mark far out, and the centre too.", "Densities of states are of both spins, and are converged to about 5%, except beside narrow peaks and in dips. Those at the Fermi level are averaged over about 0.1 eV, so beside a steep edge they take in its tail.", "The empty d shell of Ba is projected on for the shares, and not for the counts.", "The d shell of Ba is wide enough to take in part of the neighbours' states, so its weight at the Fermi level can be too high.", "These states are calculated without spin–orbit coupling, which would split Au 5d and Ba 5p."], "caution": "Some of these results are doubtful; see the notes after them.", "values": {"filled_shells": {"Ba 5p": {"electrons_per_atom": 6.0, "centre_eV": -14.0, "lower_mark_eV": -14.2, "upper_mark_eV": -13.9}, "Au 5d": {"electrons_per_atom": 9.8, "centre_eV": -4.65, "lower_mark_eV": -5.4, "upper_mark_eV": -4.2}, "Zn 3d": {"electrons_per_atom": 10.0, "centre_eV": -7.47, "lower_mark_eV": -7.7, "upper_mark_eV": -7.2}}, "states_at_the_fermi_level_per_eV_per_atom": 0.56, "mean_states_per_eV_per_atom_in_ranges_from_the_fermi_level": {"−1.5 to 0 eV": 0.42, "−0.3 to 0 eV": 0.57, "0 to 0.3 eV": 0.65, "0 to 1.5 eV": 0.81}, "shares_at_the_fermi_level_percent": {"Ba 5d": 49, "Au 5d": 1, "the rest": 49}, "states_at_the_fermi_level_per_eV_per_atom_of_its_element": {"Ba 5d": 0.82, "Au 5d": 0.039, "Zn 3d": 0.004}}, "structure": {"cell": {"a": 9.131, "b": 9.217, "c": 15.984}, "sites": [["Ba", "8f", 0.25, 0.25, 0.25], ["Ba", "8g", 0.2432, 0, 0], ["Au", "8i", 0, 0, 0.1674], ["Zn", "8i", 0, 0, 0.3349], ["Zn", "16m", 0, 0.2472, 0.4173]], "relaxed_in": "r²SCAN", "starting_structure": "a calculated one from the Alexandria database"}, "ground_state": {"method": "r²SCAN", "program": "our DFT code", "energy_above_hull_meV_per_atom": 33, "magnetic_order": "none"}, "notes_on_the_results": {"notes": ["Within 1.5 eV of the Fermi level the density of states, per eV and atom and averaged over about 0.1 eV, is highest (1.15) at +0.70 eV. It stays above half of that from +0.03 to +1.18 eV. Within 1.5 eV of the Fermi level it is lowest (0.16) at the lower end of that range.", "The rest of the states lies in shells that aren't named, such as most elements' outer s, or in no orbital, as between the atoms. At the Fermi level it is so large that the named shells are a poor description. Most metals' empty p shells aren't projected on, so their neighbours' counts and shares take in part of that weight."]}, "run_times": {"this_property": ["Our DFT code, r²SCAN single point with density of states, 2 runs (12 atoms, 6×6×6 k-mesh, 11×11×11 k-mesh for the density of states): 36 to 39 s each on 16 vCPUs (AMD EPYC).", "Of these, the runs added for the analysis of the shells (methods run: r²SCAN) used 9.6 vCPU-minutes.", "Of these, the runs added for the analysis of the Fermi level (methods run: r²SCAN) used 10 vCPU-minutes.", "A calculation may also rest on runs that weren't added for it."]}}